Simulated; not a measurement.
{"material": "amorphous N₅₂Si₄₈ at 2.539 g/cm³", "family": "covalent amorphous films", "design": {"base": "Si", "second": "N", "second_percent": 52, "third": null, "third_percent": 0, "fourth": null, "fourth_percent": 0, "packing": 86}, "nominal_atomic_percent": {"N": 52.0, "Si": 48.0}, "method": "One cell of this glass, which learned potentials quenched from the melt and DFT then relaxed. One cell's values scatter about the glass's. Springs hindered gas molecules from forming while it was hot, and where there is Si they also hinder any O from bonding to C or H. The density is an input. So fast a quench leaves far more dangling bonds than a real film has, and the composition may really crystallise or unmix. VASP then calculated the cells in r²SCAN+rVV10 at one k-point, without spin. A cell counts as relaxed if no force is over 0.15 eV/Å. A learned potential proposes how the ions follow a strain or a field, and directions in which it slides are pinned. That can leave one cell's modulus a fifth too high. The moduli are Voigt's averages, an upper bound. Neighbours are counted within 0.4 Å of the sum of their covalent radii but not across four-membered rings, and their means are over the atoms other than hydrogen. The mean bond length averages each kind of bond's median, and leaves out bonds to hydrogen. The formation energy is from the elements' crystals and molecules, whose runs had their own cutoff and k-meshes, with no correction. The electrons' responses are plain r²SCAN's. The spectrum is of independent electrons on a finer mesh, with the empty bands raised by HSE06's shift. The index is at 633 nm, from ε∞ in a finite field, with that spectrum's dispersion. A defect's absorption can pull a cell's index below √ε∞.", "check_against_measurements": {"summary": "Against measurements on deposited films, at their measured densities, this method's mean error, and its root-mean-square error in a change, were: Young's modulus 15% high and 31% (9 cases, and 4 with no value); index 31% high and 76% (10 cases, and 7 with no value); dielectric constant κ 4% low and 23% (13 cases, and 1 with no value). Over amorphous materials of all sorts, they were 1% high and 2% for 50 bond lengths, and 1% high and 13% for 53 coordination numbers. The index did no better than predicting no change. No formation energy or thermal conductivity was compared.", "properties": {"Young's modulus": {"bar": "missed, with an error in a change of 31%, against a bar of 22% and 143% for predicting no change", "least_change_taken_as_resolved": "37%"}, "dielectric constant κ": {"bar": "missed, with an error in a change of 23%, against a bar of 15% and 40% for predicting no change", "least_change_taken_as_resolved": "27%"}, "mean bond length": {"bar": "missed, with an error in a change of 2.7% among films, against a bar of 2% and 22% for predicting no change", "least_change_taken_as_resolved": "4%"}, "mean coordination number": {"bar": "missed, with an error in a change of 13% (15% among films), against a bar of 10% and 69% for predicting no change", "least_change_taken_as_resolved": "17%"}}, "failed": {"refractive index": "an error in a change of 76%, against a bar of 3.5% and 18% for predicting no change"}}, "atoms_in_the_cell": {"N": 52, "Si": 48}, "density_g_per_cm3": 2.539, "youngs_modulus_gpa": 170.982, "mean_coordination": 3.36, "mean_bond_length_angstrom": 1.811, "formation_energy_ev_per_atom": -0.845, "pressure_gpa": -5.229, "static_dielectric_constant": 8.699, "refractive_index": 2.406, "bulk_modulus_gpa": 98.131, "shear_modulus_gpa": 70.677, "electronic_dielectric_constant": 4.786, "hse06_gap_between_levels_at_gamma_ev": 1.153, "failures": [], "structure_from_the_learned_potential": {"cubic_cell_side_angstrom": 11.074, "positions_angstrom": {"N": [[2.727, 5.833, 8.948], [0.407, 0.785, 10.437], [3.469, 3.509, 8.367], [9.496, 5.39, 8.407], [1.109, 1.285, 4.083], [0.204, 10.555, 1.939], [10.085, 6.314, 4.426], [0.467, 6.931, 6.786], [1.796, 6.614, 4.428], [4.134, 7.921, 3.694], [5.429, 1.588, 7.965], [6.126, 6.835, 5.732], [7.832, 7.156, 2.924], [10.906, 9.414, 7.628], [1.842, 8.494, 2.257], [0.888, 6.417, 0.058], [3.452, 4.345, 4.386], [9.729, 2.531, 7.833], [10.614, 2.145, 1.697], [7.908, 0.215, 7.87], [10.734, 8.938, 10.598], [5.76, 5.428, 3.374], [5.707, 10.767, 5.882], [9.315, 3.533, 10.579], [2.394, 3.938, 11.018], [0.83, 4.259, 7.653], [0.089, 8.965, 4.622], [7.337, 3.597, 8.233], [7.576, 1.854, 6.045], [3.182, 7.873, 10.813], [3.185, 6.035, 1.901], [5.63, 3.946, 5.866], [4.729, 5.342, 10.703], [4.397, 3.561, 1.791], [7.972, 4.659, 5.439], [5.551, 7.467, 1.37], [3.351, 1.955, 6.022], [10.385, 3.411, 4.292], [1.752, 10.689, 6.155], [2.477, 1.373, 1.741], [10.365, 7.809, 2.074], [5.695, 2.774, 10.565], [9.693, 4.995, 2.024], [7.065, 4.952, 1.017], [3.587, 10.986, 4.001], [4.045, 9.92, 1.505], [6.198, 9.608, 3.364], [8.723, 0.819, 10.647], [9.122, 6.508, 10.881], [1.348, 4.056, 2.183], [2.787, 0.563, 8.52], [10.14, 0.548, 5.846]], "Si": [[2.447, 4.791, 7.59], [8.985, 3.773, 8.849], [0.357, 2.645, 7.407], [4.216, 4.806, 2.929], [6.407, 5.305, 4.986], [3.823, 0.376, 2.336], [4.401, 3.026, 5.075], [3.472, 4.526, 9.812], [6.623, 6.278, 2.115], [5.382, 11.073, 4.188], [10.712, 5.412, 7.176], [0.789, 1.05, 2.373], [2.737, 10.058, 7.481], [7.659, 8.75, 3.882], [2.95, 5.689, 5.442], [2.734, 3.051, 1.408], [10.527, 7.403, 0.385], [1.315, 1.239, 9.081], [11.044, 2.018, 5.158], [6.529, 0.75, 6.914], [1.72, 5.219, 0.974], [6.907, 7.848, 6.955], [2.618, 9.184, 0.794], [7.194, 3.465, 6.429], [5.022, 8.771, 2.447], [0.297, 9.041, 2.825], [9.892, 9.006, 9.034], [3.719, 1.879, 7.745], [9.472, 6.573, 2.867], [4.921, 9.369, 6.754], [5.606, 4.076, 0.512], [4.258, 6.75, 0.501], [8.571, 10.883, 9.389], [9.689, 4.804, 5.192], [10.758, 3.687, 2.569], [8.956, 1.24, 6.898], [0.318, 7.251, 5.075], [1.928, 7.079, 9.815], [9.921, 1.875, 0.075], [8.779, 4.919, 0.526], [1.155, 8.209, 7.867], [0.079, 10.175, 6.005], [2.481, 0.7, 5.041], [4.517, 7.502, 5.362], [6.163, 2.693, 9.043], [8.769, 6.852, 9.122], [2.657, 7.293, 3.109], [0.597, 10.283, 0.208]]}}, "structure_relaxed_by_dft": {"cubic_cell_side_angstrom": 11.074, "positions_angstrom": {"N": [[2.708, 5.807, 8.969], [0.402, 0.757, 10.42], [3.447, 3.494, 8.409], [9.522, 5.377, 8.439], [1.019, 1.301, 4.072], [0.207, 10.526, 1.927], [10.162, 6.271, 4.422], [0.491, 6.924, 6.817], [1.868, 6.644, 4.457], [4.191, 7.961, 3.642], [5.399, 1.621, 7.962], [6.18, 6.894, 5.652], [7.906, 7.009, 2.919], [10.892, 9.425, 7.669], [1.859, 8.5, 2.267], [0.908, 6.404, 0.066], [3.467, 4.321, 4.411], [9.731, 2.547, 7.821], [10.602, 2.111, 1.694], [7.866, 0.245, 7.893], [10.726, 8.914, 10.589], [5.761, 5.39, 3.365], [5.645, 10.975, 5.748], [9.302, 3.49, 10.587], [2.371, 3.927, 11.046], [0.859, 4.235, 7.603], [0.126, 8.947, 4.636], [7.335, 3.604, 8.272], [7.556, 1.907, 6.077], [3.196, 7.849, 10.831], [3.183, 6.025, 1.927], [5.623, 4.0, 5.904], [4.717, 5.29, 10.726], [4.373, 3.528, 1.816], [7.978, 4.688, 5.467], [5.583, 7.396, 1.349], [3.218, 2.028, 6.107], [10.325, 3.391, 4.311], [1.664, 10.746, 6.176], [2.448, 1.344, 1.709], [10.414, 7.755, 2.076], [5.677, 2.724, 10.583], [9.725, 4.939, 2.023], [7.072, 4.875, 1.024], [3.503, 0.161, 4.035], [4.081, 9.904, 1.52], [6.449, 9.492, 3.152], [8.773, 0.738, 10.622], [9.141, 6.461, 10.917], [1.338, 4.032, 2.208], [2.778, 0.519, 8.524], [10.077, 0.54, 5.859]], "Si": [[2.475, 4.786, 7.595], [8.991, 3.771, 8.859], [0.357, 2.622, 7.38], [4.21, 4.788, 2.944], [6.411, 5.331, 4.982], [3.854, 0.358, 2.34], [4.407, 2.999, 5.148], [3.454, 4.503, 9.844], [6.654, 6.223, 2.109], [5.139, 0.794, 4.249], [10.714, 5.408, 7.212], [0.786, 1.025, 2.361], [2.752, 10.087, 7.397], [7.77, 8.701, 3.752], [3.033, 5.719, 5.454], [2.708, 3.017, 1.419], [10.531, 7.37, 0.379], [1.283, 1.167, 9.04], [10.96, 1.992, 5.153], [6.502, 0.781, 6.909], [1.717, 5.21, 1.012], [7.123, 7.984, 6.683], [2.66, 9.171, 0.826], [7.178, 3.517, 6.472], [5.164, 8.777, 2.413], [0.301, 9.016, 2.827], [9.808, 8.9, 9.027], [3.685, 1.88, 7.778], [9.527, 6.504, 2.86], [4.953, 9.532, 6.583], [5.603, 4.022, 0.531], [4.283, 6.717, 0.505], [8.496, 10.802, 9.397], [9.694, 4.807, 5.22], [10.749, 3.644, 2.586], [8.918, 1.261, 6.921], [0.364, 7.238, 5.087], [1.945, 7.07, 9.839], [9.893, 1.852, 0.087], [8.785, 4.887, 0.544], [1.129, 8.223, 7.896], [0.024, 10.161, 6.024], [2.366, 0.795, 5.089], [4.591, 7.578, 5.297], [6.154, 2.688, 9.06], [8.605, 6.791, 9.169], [2.709, 7.324, 3.118], [0.59, 10.248, 0.201]]}}, "run_times": ["melt and quenches on learned NEPs in LAMMPS, and an anneal on PET-MAD-S 1.6, 6 runs (100 atoms): 4,591 to 4,750 s each on 4 vCPUs (AMD EPYC).", "r²SCAN+rVV10 relaxation in VASP, 6 runs (100 atoms): 334 to 991 s each on 16 vCPUs (AMD EPYC, Intel Xeon).", "r²SCAN response to a field in VASP, 4 runs (100 atoms): 659 to 1,736 s each on 16 vCPUs (AMD EPYC, Intel Xeon).", "r²SCAN response to a field in VASP (again, by damped steps, as the Born charges had missed their sum rule), 4 runs (100 atoms): 4,770 to 8,720 s each on 16 vCPUs (AMD EPYC).", "r²SCAN+rVV10 force constants in VASP, 4 runs (100 atoms): 505 to 820 s each on 16 vCPUs (AMD EPYC, Intel Xeon).", "r²SCAN+rVV10 elastic constants in VASP, 6 runs (100 atoms): 806 to 1,452 s each on 16 vCPUs (AMD EPYC, Intel Xeon).", "HSE06 levels in VASP, 4 runs (100 atoms): 100 to 123 s each on 16 vCPUs (AMD EPYC, Intel Xeon).", "r²SCAN optical spectrum in VASP, 4 runs (100 atoms): 367 to 553 s each on 16 vCPUs (AMD EPYC, Intel Xeon)."]}